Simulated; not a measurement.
{"series": "infrared bands: on α-cristobalite SiO₂(101) with 4.9 single silanols per nm²: first a precursor of Mo binds at O–H and loses Cl as HCl; and in this step H₂O replaces the grafted group's Cl with OH, releasing HCl", "what_changes": "the rest of the precursor", "about": "These values are gathered from the members' own records, and the series may have further members that aren't given here. A pair of members is compared in the methods that have both. The methods disagree on it if two put it in opposite orders, each by more than any stated margin, and it's otherwise too close to tell if one is within that margin. Signs are counted likewise. A percentage is null where the mean size is within the margin. Agreement between methods doesn't show that they're right.", "quantities": [{"quantity": "the harmonic wavenumber of the mean O–H stretch of hydrogen-bonded OH on M, after the step, in cm⁻¹", "methods_and_checks": ["Plane-wave PAW DFT on slabs in VASP 6.6.1, with each method's force constants at its own minimum, for the atoms around the named group alone. In the quantity's name, M stands for an added group's central atom, A for one of the face's own atoms other than C, N, O or a chalcogen, and Hal for a halogen. A mean is over r²SCAN+rVV10's modes of that motion, by our code's assignment, whatever their phase or intensity, so neither it nor a highest mode need be where a member's band peaks. The other methods' modes are matched to those. Anharmonicity, which these values lack, lowers a stretch of H by about 4%, or more if it's hydrogen-bonded. Against 27 measured bands of groups on oxides and nitrides, mostly as powders or films, r²SCAN+rVV10's wavenumbers (with anharmonicity for stretches of H, and otherwise harmonic) are a median 1.5% off, or 27 cm⁻¹, with 11 too high. 25 are within 6%, and the worst is 9% off. Of 24 differences of 20 cm⁻¹ or more between like bands, 19 have the right sign, and their median error is 60%. 2 more measured bands couldn't be matched with a calculated one. 1 hadn't finished, and couldn't turn the verdict. That missed our marks, which were a median of 2.5%, nine in ten within 6%, four signs in five, and differences to 50%."], "members": [{"member": "MoCl₅", "note": "Here it's the mean O–H stretch of hydrogen-bonded OH on Mo.", "r²SCAN+rVV10": 3055.0, "rev-vdW-DF2": 2953.0, "PBEsol": 2578.0}, {"member": "MoOCl₄", "note": "Here it's the mean O–H stretch of hydrogen-bonded OH on Mo.", "r²SCAN+rVV10": 3125.0, "rev-vdW-DF2": 3002.0, "PBEsol": 2814.0}], "agreement": {"margin": 10.0, "all methods": {"on_each_member's_sign": {"agree": 2, "disagree": 0}, "on_each_pair's_order": {"agree": 1, "disagree": 0}}, "rev-vdW-DF2 against r²SCAN+rVV10": {"on_each_member's_sign": {"agree": 2, "disagree": 0}, "on_each_pair's_order": {"agree": 1, "disagree": 0}, "mean_difference": -112.0, "mean_absolute_difference_as_percent_of_the_mean_size": 3.6, "mean_absolute_difference_in_changes_between_members_as_percent_of_their_mean_size": 30.0}, "PBEsol against r²SCAN+rVV10": {"on_each_member's_sign": {"agree": 2, "disagree": 0}, "on_each_pair's_order": {"agree": 1, "disagree": 0}, "mean_difference": -394.0, "mean_absolute_difference_as_percent_of_the_mean_size": 12.8, "mean_absolute_difference_in_changes_between_members_as_percent_of_their_mean_size": 237.1}}}, {"quantity": "the harmonic wavenumber of the highest heavy-atom stretch of Hal on M, after the step, in cm⁻¹", "methods_and_checks": ["Plane-wave PAW DFT on slabs in VASP 6.6.1, with each method's force constants at its own minimum, for the atoms around the named group alone. In the quantity's name, M stands for an added group's central atom, A for one of the face's own atoms other than C, N, O or a chalcogen, and Hal for a halogen. A mean is over r²SCAN+rVV10's modes of that motion, by our code's assignment, whatever their phase or intensity, so neither it nor a highest mode need be where a member's band peaks. The other methods' modes are matched to those. Anharmonicity, which these values lack, lowers a stretch of H by about 4%, or more if it's hydrogen-bonded. Against 27 measured bands of groups on oxides and nitrides, mostly as powders or films, r²SCAN+rVV10's wavenumbers (with anharmonicity for stretches of H, and otherwise harmonic) are a median 1.5% off, or 27 cm⁻¹, with 11 too high. 25 are within 6%, and the worst is 9% off. Of 24 differences of 20 cm⁻¹ or more between like bands, 19 have the right sign, and their median error is 60%. 2 more measured bands couldn't be matched with a calculated one. 1 hadn't finished, and couldn't turn the verdict. That missed our marks, which were a median of 2.5%, nine in ten within 6%, four signs in five, and differences to 50%."], "members": [{"member": "MoCl₅", "note": "Here it's the highest heavy-atom stretch of Cl on Mo.", "r²SCAN+rVV10": 415.0, "rev-vdW-DF2": 404.0, "PBEsol": 422.0}, {"member": "MoOCl₄", "note": "Here it's the highest heavy-atom stretch of Cl on Mo.", "r²SCAN+rVV10": 364.0, "rev-vdW-DF2": 353.0, "PBEsol": 357.0}], "agreement": {"margin": 10.0, "all methods": {"on_each_member's_sign": {"agree": 2, "disagree": 0}, "on_each_pair's_order": {"agree": 1, "disagree": 0}}, "rev-vdW-DF2 against r²SCAN+rVV10": {"on_each_member's_sign": {"agree": 2, "disagree": 0}, "on_each_pair's_order": {"agree": 1, "disagree": 0}, "mean_difference": -11.0, "mean_absolute_difference_as_percent_of_the_mean_size": 2.8, "mean_absolute_difference_in_changes_between_members_as_percent_of_their_mean_size": 0.0}, "PBEsol against r²SCAN+rVV10": {"on_each_member's_sign": {"agree": 2, "disagree": 0}, "on_each_pair's_order": {"agree": 1, "disagree": 0}, "mean_difference": 0.0, "mean_absolute_difference_as_percent_of_the_mean_size": 1.8, "mean_absolute_difference_in_changes_between_members_as_percent_of_their_mean_size": 27.5}}}]}